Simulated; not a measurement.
{"formula": "La2Ni4Ge3As", "space_group": "P4mm", "property": "optical response and colour of a metal", "method": {"name": "r²SCAN", "program": "dft", "known_error": "In our tests on 21 metals, its reflectance near 633 nm missed the measured one by 4 percentage points in the median, but by 19 to 28 in copper, TiN and AuAl₂, and in an earlier test by 38 in VN."}, "notes": ["The spectrum is that of independent particles, without local fields or spin–orbit coupling. The free electrons' damping isn't calculated, but taken as 0.1 eV. The transitions between bands are smeared by 0.1 eV, and their lifetimes, which would smooth peaks and dips, are left out.", "A reflectance is a flat surface's at normal incidence, and the colour is that of its mirror reflection in daylight. They and ε are means over polarisations. The film is free-standing and has that mean ε, and the sunlight is AM1.5G. The sphere is far smaller than the wavelength, and a value for a range is a mean over photon energy.", "r²SCAN misplaces the f levels of La, so the transitions from or to them are unreliable.", "The lowest plasmon is taken as the first energy at which ε₁ rises through zero with an ε₂ under 2, or under 5 if that zero is sharp. The strongest peak of energy loss can lie far higher. Over 8 eV ε₁ often grazes zero, so the plasmon can be many eV wide, and another zero could have counted. Its energy hasn't been tested against measurement."], "structure": {"cell": {"a": 4.167, "c": 9.957}, "sites": [["La", "1a", 0, 0, 0], ["La", "1b", 0.5, 0.5, 0.4968], ["Ni", "2c", 0.5, 0, 0.248], ["Ni", "2c", 0.5, 0, 0.749], ["Ge", "1a", 0, 0, 0.3646], ["Ge", "1a", 0, 0, 0.6338], ["Ge", "1b", 0.5, 0.5, 0.8585], ["As", "1b", 0.5, 0.5, 0.1333]], "relaxed_in": "r²SCAN", "starting_structure": "a calculated one, made by putting other elements into a structure from the Materials Project or the Crystallography Open Database and relaxing it with the learned potential PET-OMat"}, "values": {"unscreened_plasma_energy_of_free_electrons_eV": 4.2, "least_unscreened_plasma_energy_over_polarisations_eV": 3.83, "polarisation_of_plasmon_and_onset": "along c", "lowest_plasmon_eV": 14.91, "interband_onset_eV": null, "reflectance_percent": {"450 nm": 40, "550 nm": 44, "633 nm": 47, "650 nm": 47}, "permittivity_at_633_nm": {"ε1": 1.2, "ε2": 15}, "interband_ε2": {"0.5 eV": 45, "0.75 eV": 25, "1 eV": 15, "1.25 eV": 9.7, "1.5 eV": 12, "2 eV": 14, "3 eV": 8.7, "5 eV": 11}, "colour_CIELAB": {"L*": 72, "a*": 2, "b*": 5, "C*": 6}, "sunlight_absorbed_by_an_opaque_piece_percent": 48, "daylight_through_a_10_nm_film_percent": 35, "width_of_hyperbolic_range_eV": 0.0, "absorption_of_a_small_sphere_in_water_um2_per_um3": {"400 to 700 nm": 19, "700 to 1350 nm": 8.9}, "mean_interband_ε2_from_800_to_2500_nm": 19}, "ground_state": {"method": "r²SCAN", "program": "dft", "energy_above_hull_meV_per_atom": 43, "magnetic_order": "none"}, "notes_on_the_results": {"notes": ["The free electrons' plasma energy is 4.20 eV (3.8 across c and 4.8 along c). The plasmon is given for light polarised along c, where the crystal conducts best. That polarisation's ε₁ first rises through zero at 1.82 eV, but with an ε₂ of 12 that is too damped to count as a plasmon. The lowest zero that is sharp, or has little loss, is the plasmon at 14.91 eV.", "Up to 8 eV, the mean ε₂ of the transitions between bands has local peaks of 15 at 1.8 eV and 11 at 4.9 eV. For light polarised along c, the ε₂ of the transitions between bands is already over 1 at 0.3 eV, the lowest energy that is looked at, so no onset is given. A clear window, in which it stays under 1 just above the plasmon, is looked for only where the plasmon lies under 5 eV.", "At 633 nm, depending on the polarisation, it reflects 48% across c and 45% along c, a contrast of 4 points by the unrounded values.", "Between 0.5 and 5 eV, a small sphere of it in water absorbs with its most prominent peak at 1.32 eV, where its cross-section for each volume is 13 μm² per μm³ and ε is −6.2 + 8.9i for the polarisation that absorbs most. By 5 eV that cross-section has risen further, to 40. The sphere's plasmon needs ε₁ near −3.5 and a small ε₂.", "From 5.10 eV to 5.91 eV, ε₁ is negative for one polarisation and positive for another, and that is the widest of several such stretches. But to count as hyperbolic it has to be larger in size than ε₂ in both, and no such range is 0.05 eV wide. Within that stretch it comes nearest at 5.47 eV, where ε is 2.2 + 10i across c and −2.5 + 11i along c."]}, "run_times": {"this_property": ["r²SCAN single point with independent-particle optics (10 atoms, 384 k-points, 192-point k-mesh for the optics, 174 bands, k·p interpolation between the k-points): 2.1 min on 4 vCPUs (AMD EPYC)."]}}